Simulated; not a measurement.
{"formula": "Cr3B4", "space_group": "Immm", "property": "relaxed structure and ground state", "method": {"name": "PBE", "program": "VASP 6.6.1", "in_general": "The crystal is relaxed with density functional theory in VASP, a plane-wave PAW code, using PBE, a GGA functional, with spin. DFT starts from a learned potential's guess (PET-MAD or PET-OMat) where that lies near the starting structure, and from the starting structure too where the guess goes far. A few collinear magnetic orders are tried wherever a moment survives, and the relaxation keeps the starting symmetry unless such an order lowers it. All this is at 0 K, for perfectly ordered crystals, without zero-point energy, spin–orbit coupling, a Hubbard U or long-range dispersion forces. VASP gives the energies, forces and stresses, and our own optimiser moves the atoms and the cell, with the stress corrected for the finite cutoff."}, "values": {"volume_Å3_per_atom": 7.98, "density_g_per_cm3": 5.92, "formation_energy_eV_per_atom": -0.461, "band_gap_eV": 0.0, "magnetic_order": "none"}, "structure": {"cell": {"a": 2.939, "b": 2.919, "c": 13.018}, "sites": [["Cr", "2a", 0, 0, 0], ["Cr", "4j", 0.5, 0, 0.1859], ["B", "4i", 0, 0, 0.4336], ["B", "4j", 0.5, 0, 0.3601]], "relaxed_in": "PBE", "starting_structure": "a measured one from the Crystallography Open Database", "before_relaxation": {"space_group": "Immm", "cell": {"a": 2.952, "b": 2.986, "c": 13.02}, "sites": [["Cr", "2a", 0, 0, 0], ["Cr", "4j", 0.5, 0, 0.1861], ["B", "4i", 0, 0, 0.4351], ["B", "4j", 0.5, 0, 0.3607]]}}, "measured": ["Measured at an unlisted temperature: a = 2.952 Å, b = 2.986 Å and c = 13.020 Å (Acta Chemica Scandinavica, 1961; COD 1511725). The relaxed volume is 2.7% smaller. In the measured cell, the relaxed fractional coordinates put every atom within 0.02 Å of its measured place."], "notes_on_the_results": {"notes": ["Relaxed Cr₃B₄: space group Immm, 7 atoms in the primitive cell, 7.98 Å³ per atom, 5.92 g/cm³", "Neighbours: Cr1 has 12 B (8 at 2.24 and 4 at 2.33 Å) and 8 Cr (4 at 2.83, 2 at 2.92 and 2 at 2.94 Å). Cr2 has 7 B (2 at 2.13, 4 at 2.16 and 1 at 2.27 Å) and 10 Cr at 2.66 to 2.94 Å. B1 has 3 B (1 at 1.73 and 2 at 1.75 Å) and 6 Cr (2 at 2.13 and 4 at 2.24 Å). B2 has 2 B at 1.75 Å (114° apart) and 7 Cr (4 at 2.16, 1 at 2.27 and 2 at 2.33 Å).", "Formation energy: −0.461 eV per atom, from antiferromagnetic bcc Cr (space group Im-3m) and α-rhombohedral B (space group R-3m).", "Magnetism: no moments. No lower state came from starting with parallel or opposed spins. The first, coarse run had moments, which died in the relaxation.", "Band gap (PBE): none, so it is a metal. The density of states at the Fermi level, averaged over about 0.1 eV, is 0.67 per eV per atom."]}, "run_times": {"this_calculation": ["VASP, PBE single point, 21 runs: from 17 s (7 atoms, 480 k-points, light settings) to 6.2 min (7 atoms, 384 k-points, spin-polarised, light settings) on 16 vCPUs, summing to 48 min.", "The learned potential PET-OMat, finite-difference Hessian to precondition DFT's relaxation, 10 runs: from 8 s (7 atoms) to 11 s (14 atoms) on 4 vCPUs (AMD EPYC), summing to 96 s.", "VASP, PBE relaxation, 10 runs: from 52 s (7 atoms, 800 k-points, 2 steps) to 24 min (14 atoms, 192 k-points, spin-polarised, 7 steps) on 16 vCPUs (AMD EPYC), summing to 91 min.", "VASP, PBE single point with band energies (7 atoms, 800 k-points, bands at 327 k-points): 58 s on 16 vCPUs (AMD EPYC).", "Together these used 37 vCPU-hours."]}}